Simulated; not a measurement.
{"formula": "Mg8AuAl2", "space_group": "Immm", "property": "relaxed structure and formation energy", "method": {"name": "r²SCAN", "program": "dft", "known_error": "On alloys and other crystals with few anions or none in our tests, it missed measured formation enthalpies by 0.05 eV per atom and volumes by 1.5% on average. Its competing phases and elements may have used any of our builds. Put on one zero, their energies agreed within 0.13 meV per atom in nine of ten, but about one magnetic run in fifty ended in another state."}, "notes": ["A learned potential took the relaxation's first steps, and DFT finished it. No distortion of lower symmetry was looked for, except any that an order of spins or orbitals brings, so the crystal may be unstable against one.", "The values with spin–orbit coupling rest on a further run, with no atom moved. All the others leave it out.", "The hull is built from a list of measured and predicted phases of these elements, in the same method. Most of those were relaxed by a learned potential and then loosely by DFT, which in a few left the potential's cell as it was.", "In our tests the cohesive energies of 22 transition metals missed by 0.4 eV per atom on average, and a compound carries its elements' errors in proportion.", "The states at the Fermi level are averaged over about 0.1 eV.", "A label such as Mg1 counts that element's sites, in the structure's order.", "The formation energy is relative to hcp Mg, fcc Au and fcc Al.", "Our list of phases has no other structure of this formula, so none was compared."], "structure": {"cell": {"a": 4.804, "b": 6.548, "c": 14.363}, "sites": [["Mg", "4g", 0, 0.2546, 0], ["Mg", "4i", 0, 0, 0.1794], ["Mg", "8l", 0, 0.2362, 0.3577], ["Au", "2b", 0, 0.5, 0.5], ["Al", "4j", 0.5, 0, 0.319]], "relaxed_in": "r²SCAN", "before_relaxation": {"source": "a calculated one from the Alexandria database", "space_group": "Immm", "cell": {"a": 4.888, "b": 6.461, "c": 14.648}, "sites": [["Mg", "4g", 0, 0.255, 0], ["Mg", "4i", 0, 0, 0.1811], ["Mg", "8l", 0, 0.2356, 0.3585], ["Au", "2b", 0, 0.5, 0.5], ["Al", "4j", 0.5, 0, 0.3181]]}}, "values": {"formation_energy_eV_per_atom": -0.121, "energy_above_hull_meV_per_atom": 45, "cohesive_energy_eV_per_atom": 2.33, "band_gap_eV": 0.0, "states_at_fermi_level_per_eV_per_atom": 0.33, "unenhanced_sommerfeld_coefficient_mJ_per_K2_per_mol_of_atoms": 0.77, "density_g_per_cm3": 3.27, "volume_Å3_per_atom": 20.54, "magnetic_order": "none", "formation_energy_with_spin_orbit_eV_per_atom": -0.127, "band_gap_with_spin_orbit_eV": 0.0, "states_at_fermi_level_with_spin_orbit_per_eV_per_atom": 0.32, "dimensions_of_bonding": 3, "is_polar": false, "nearest_neighbours_Å": {"Mg–Au": 2.68, "Mg–Al": 2.91, "Mg–Mg": 2.99}, "neighbours": {"Mg1": "2 Au at 2.92 Å, 2 Al at 3.06 Å and 8 Mg at 3.07 to 3.33 Å", "Mg2": "8 Mg (2 at 2.99, 4 at 3.01 and 2 at 3.07 Å) and 4 Al (2 at 3.13 and 2 at 3.27 Å)", "Mg3": "1 Au at 2.68 Å, 3 Al (2 at 2.91 and 1 at 3.07 Å) and 6 Mg at 2.99 to 3.15 Å", "Au": "8 Mg (4 at 2.68 and 4 at 2.92 Å) [cube]", "Al": "12 Mg at 2.91 to 3.27 Å [anticuboctahedron]"}, "lowest_mixture_of_other_formulas": [{"formula": "Mg3Al2", "space_group": "P4_132", "share_of_atoms": 0.455, "formation_energy_eV_per_atom": -0.018, "structure_is_from": "OQMD"}, {"formula": "Mg3Au", "space_group": "P6_3cm", "share_of_atoms": 0.364, "formation_energy_eV_per_atom": -0.434, "structure_is_from": "the Materials Project"}, {"formula": "Mg", "share_of_atoms": 0.182}], "energy_above_that_mixture_meV_per_atom": 45}, "notes_on_the_results": {"notes": ["No moments survive from a start with parallel spins."]}, "run_times": {"relaxation_and_ground_state": ["The learned potential PET-MAD, first guess at the structure, which DFT may not use (11 atoms): 11 s on 4 vCPUs (Intel Xeon).", "r²SCAN single point, 3 runs (11 atoms): from 15 s (48 k-points, spin-polarised) to 20 s (144 k-points, spin-polarised, light settings) on 4 vCPUs (Intel Xeon), summing to 52 s.", "r²SCAN single point (11 atoms, 432 k-points): 10 s on 16 vCPUs (Intel Xeon).", "r²SCAN relaxation, 2 runs (11 atoms, 5 steps): 6 s (200 k-points) and 13 s (432 k-points) on 16 vCPUs (AMD EPYC).", "r²SCAN single point with band energies (11 atoms, 192 k-points, bands at 175 k-points): 19 s on 16 vCPUs (Intel Xeon).", "r²SCAN single point with density of states (11 atoms, 72 k-points, 576-point k-mesh for the density of states): 12 s on 16 vCPUs (Intel Xeon).", "r²SCAN+SOC single point with density of states (11 atoms, 72 k-points, 576-point k-mesh for the density of states): 25 s on 16 vCPUs (Intel Xeon).", "Together these used 27 vCPU-minutes."]}}